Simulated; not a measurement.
{"material": "amorphous SiO₂/largely crystalline HfO₂ with an oxide layer of 75% Rb and 25% Y", "family": "dipole layers between amorphous silica and largely crystalline hafnia", "design": {"dopant": "Rb", "codopant": "Y", "share": 25}, "added_cations_1e14_per_cm2": {"Rb": 5.44, "Y": 1.81}, "method": "Learned potentials made this structure. NEP89 quenched the two films, and PET-MAD relaxed them, and then, with every mass set to 25 u, melted the middle of the stack at 5000 K, held it at 3200 K for 4.5 ps, cooled it to 1400 K in 9 ps and then to 100 K, and relaxed it. r²SCAN at 500 eV (PAW, Γ point, dipole correction) then relaxed it for up to 12 steps, towards 0.12 eV/Å. Atoms tagged 0 stayed where the potentials put them, and those tagged 2 moved as one body. The undoped stacks' and crystalline oxides' values were calculated beforehand in the DFT code, with the same PAW files. A threshold shift is the vacuum step of a blank, which is the same stack with a layer of HfO₂, less this stack's.", "check_against_measurements": "This method missed its check: for six elements, differences between mean shifts were 0.32 V off, where 0.25 was allowed and predicting no change gives 0.44. That supports a large change's direction, and not its size. The other quantities are unchecked. No measured shift was compared for Rb. Measured with Y alone, in other stacks: −0.14 V for 0.1 nm of its oxide, and −0.22 V for 0.7 nm (Zheng et al., IEEE Transactions on Electron Devices, 2022).", "limits": "There is no silicon channel, gate metal or fixed charge, and the layer was put at the interface by hand. The potentials have no explicit long-range electrostatics. PET-MAD's energies favour large dipoles more than r²SCAN's do, so it probably exaggerates differences between layers. The slab's free faces can set its gap. The melt's height is fixed by an assumed volume for each oxide, which the added thickness mostly repeats.", "note": "This is one small glass. Its step scatters from glass to glass by 0.6 to 1.2 V, depending on the layer, so only the mean of many is a prediction. A state's shares are as the DFT code divides it among the atoms, and another division would give other shares.", "zero_of_the_shifts": "The blank only adds HfO₂ to HfO₂, which should shift nothing, yet its vacuum step lies 0.26 ± 0.05 V from that of the stack with no layer, for an unknown cause. So the zero of these shifts is unsure by about that much, and those from the blank were mostly more negative than the measured ones.", "threshold_shift_of_all_cells_V": {"mean": -1.668, "standard_error": 0.107, "cells": 122, "mean_from_the_stack_with_no_layer": -1.406}, "r2SCAN": {"vacuum_step_hafnia_less_silica_eV": -0.472, "slab_gap_eV": 3.67, "highest_filled_state_shares": {"O": 0.93, "Si": 0.0, "Hf": 0.05, "Rb": 0.01, "Y": 0.01}, "lowest_empty_state_shares": {"O": 0.46, "Si": 0.01, "Hf": 0.38, "Rb": 0.13, "Y": 0.02}, "threshold_shift_V": -0.804, "largest_force_left_eV_per_angstrom": 0.115, "dopants": {"Rb": {"effective_coordination_number": 6.42, "oxygen_bond_angstrom": 2.931, "share_of_its_oxygens_on_Si": 0.7, "share_of_its_oxygens_on_Hf": 0.3}, "Y": {"effective_coordination_number": 4.73, "oxygen_bond_angstrom": 2.204, "share_of_its_oxygens_on_Si": 0.64, "share_of_its_oxygens_on_Hf": 0.36}}, "Si_O_Si_bridges": 44, "oxygens_on_one_Si": 8, "O_O_bonds": 0}, "structure_from_the_learned_potentials": {"cell_angstrom": [10.5, 10.5, 29.0], "elements": "O O O O O O Si O Si Si Si O O O O O Si Si Si O O O O O O Si Si Si O O O Si O O O O Si O O O O Si O O O O Si Si O O Si Si O O Si O O O O O Si Si Si Si O O O Si O O O Si O O Hf O O Hf Hf Hf O O O Hf O O O O Hf O O O Hf O O Hf O O O O Hf O Hf O O Hf O O O O O O Hf Hf Hf O Hf Hf O O O Hf Hf O Hf O O O Hf O Hf O O O O O O O O Hf Hf O O Hf O Rb O O O Y Rb O Rb Y Rb Rb Rb O", "tags": "01000110010010111010110110011101111010000110111101110000110000011010101022221112112112212212212122211122122221112211111112221112121121212122221111111111111111", "positions_angstrom": [[2.609, 7.785, 8.051], [7.221, 5.223, 11.753], [5.663, 5.964, 8.268], [4.306, 8.141, 6.102], [8.296, 1.01, 5.939], [7.68, 7.807, 11.791], [9.85, 10.499, 12.166], [8.242, 5.737, 7.263], [5.286, 4.387, 8.202], [1.468, 5.239, 13.698], [10.488, 8.053, 6.216], [6.395, 3.799, 7.192], [3.913, 2.92, 11.66], [2.153, 3.563, 5.482], [5.4, 3.755, 9.653], [1.381, 9.848, 9.054], [0.12, 4.73, 11.049], [8.825, 5.439, 5.776], [1.298, 8.23, 8.882], [3.838, 4.085, 7.54], [5.061, 1.145, 10.074], [1.21, 6.792, 13.058], [0.274, 1.742, 5.772], [6.563, 2.677, 11.748], [5.604, 9.439, 12.194], [6.728, 1.001, 6.269], [0.624, 3.317, 6.017], [4.371, 8.898, 13.192], [7.781, 6.75, 9.533], [10.027, 0.378, 10.588], [6.477, 1.127, 7.897], [5.85, 0.17, 9.065], [0.796, 4.292, 12.45], [6.913, 9.803, 9.985], [5.879, 4.304, 13.801], [6.797, 8.0, 7.287], [0.691, 3.456, 9.141], [1.538, 8.068, 5.699], [9.853, 0.628, 7.967], [2.889, 5.972, 6.027], [6.051, 10.086, 5.846], [1.456, 8.031, 12.023], [1.245, 1.932, 9.313], [4.785, 4.361, 5.123], [3.958, 10.039, 14.205], [1.384, 4.738, 9.928], [5.198, 2.617, 10.834], [0.339, 0.572, 9.228], [9.567, 6.902, 5.478], [9.86, 3.568, 10.138], [7.084, 9.324, 11.554], [8.062, 6.402, 11.072], [9.976, 4.324, 5.447], [4.895, 9.647, 8.167], [7.15, 6.618, 8.08], [6.222, 2.207, 5.286], [0.328, 9.156, 12.384], [1.3, 7.649, 10.413], [7.487, 4.775, 5.013], [0.604, 3.731, 7.571], [3.409, 4.463, 6.006], [5.507, 8.925, 6.849], [6.265, 3.812, 5.572], [7.026, 3.887, 12.775], [3.005, 8.531, 12.212], [0.049, 7.833, 7.868], [8.392, 3.554, 13.553], [2.859, 7.511, 6.467], [9.646, 6.016, 11.239], [9.984, 9.557, 5.868], [8.249, 10.179, 12.333], [9.77, 0.587, 6.36], [8.794, 3.686, 21.972], [1.801, 8.937, 21.979], [7.044, 10.351, 22.458], [3.544, 1.291, 23.987], [3.558, 10.149, 20.34], [3.693, 0.741, 18.73], [1.784, 3.703, 19.902], [5.296, 2.438, 23.56], [8.91, 7.398, 18.17], [1.742, 4.974, 18.384], [3.549, 8.982, 23.938], [10.289, 0.942, 18.165], [5.212, 4.855, 18.267], [1.797, 6.215, 22.17], [7.047, 6.542, 23.982], [1.516, 7.564, 18.206], [7.046, 5.101, 22.456], [1.796, 3.687, 21.975], [6.78, 6.226, 16.333], [5.299, 3.684, 21.974], [3.545, 10.35, 22.461], [7.116, 7.569, 19.977], [8.796, 8.935, 21.976], [7.051, 6.152, 18.276], [0.047, 6.542, 23.984], [5.294, 0.964, 22.172], [7.046, 1.292, 23.982], [8.639, 10.133, 18.239], [0.012, 6.219, 18.729], [10.496, 4.852, 20.353], [8.795, 2.439, 23.558], [3.547, 3.733, 23.932], [5.335, 7.374, 18.277], [1.798, 7.686, 23.562], [1.796, 0.965, 22.171], [0.045, 1.293, 23.985], [3.548, 6.54, 23.983], [6.999, 2.34, 20.234], [0.013, 7.566, 20.227], [3.582, 4.858, 20.331], [0.046, 10.352, 22.46], [3.546, 5.101, 22.456], [8.799, 8.728, 19.79], [5.335, 2.037, 18.273], [5.28, 3.574, 19.781], [3.544, 6.234, 18.382], [7.034, 4.822, 20.187], [3.455, 6.484, 16.494], [8.549, 2.14, 18.268], [5.297, 7.687, 23.558], [1.796, 2.438, 23.56], [0.045, 8.983, 23.936], [5.343, 8.598, 19.853], [3.457, 7.685, 19.916], [0.262, 2.433, 19.46], [8.796, 0.962, 22.17], [1.691, 8.822, 19.785], [5.294, 8.936, 21.973], [7.007, 0.937, 18.836], [7.059, 10.085, 20.349], [5.297, 6.213, 22.168], [1.88, 10.472, 18.228], [7.043, 8.984, 23.932], [4.924, 7.536, 13.83], [7.046, 3.735, 23.934], [5.341, 10.051, 18.371], [0.043, 3.734, 23.931], [0.046, 5.102, 22.457], [8.797, 7.687, 23.561], [8.797, 6.214, 22.17], [0.017, 10.118, 20.176], [8.745, 3.542, 19.776], [3.329, 2.393, 19.74], [6.276, 9.03, 15.956], [0.026, 1.527, 16.339], [3.012, 5.014, 13.94], [8.872, 4.892, 18.306], [10.097, 2.755, 14.558], [1.919, 8.717, 15.717], [0.486, 4.791, 14.886], [2.525, 0.782, 11.627], [4.902, 5.805, 15.084], [4.028, 5.687, 11.363], [4.061, 2.335, 14.319], [8.747, 6.384, 14.522], [10.387, 1.127, 13.139]]}, "structure_after_r2SCAN": {"cell_angstrom": [10.5, 10.5, 29.0], "elements": "O O O O O O Si O Si Si Si O O O O O Si Si Si O O O O O O Si Si Si O O O Si O O O O Si O O O O Si O O O O Si Si O O Si Si O O Si O O O O O Si Si Si Si O O O Si O O O Si O O Hf O O Hf Hf Hf O O O Hf O O O O Hf O O O Hf O O Hf O O O O Hf O Hf O O Hf O O O O O O Hf Hf Hf O Hf Hf O O O Hf Hf O Hf O O O Hf O Hf O O O O O O O O Hf Hf O O Hf O Rb O O O Y Rb O Rb Y Rb Rb Rb O", "tags": "01000110010010111010110110011101111010000110111101110000110000011010101022221112112112212212212122211122122221112211111112221112121121212122221111111111111111", "positions_angstrom": [[2.609, 7.785, 8.051], [6.996, 5.299, 11.605], [5.663, 5.964, 8.268], [4.306, 8.141, 6.102], [8.296, 1.01, 5.939], [7.579, 7.844, 11.78], [9.745, 10.492, 12.13], [8.242, 5.737, 7.263], [5.286, 4.387, 8.202], [1.276, 5.322, 13.68], [10.488, 8.053, 6.216], [6.395, 3.799, 7.192], [3.706, 3.005, 11.52], [2.153, 3.563, 5.482], [5.398, 3.754, 9.641], [1.385, 9.868, 9.043], [-0.008, 4.732, 11.037], [8.825, 5.439, 5.776], [1.287, 8.252, 8.855], [3.838, 4.085, 7.54], [5.014, 1.172, 10.065], [1.211, 6.794, 12.895], [0.274, 1.742, 5.772], [6.293, 2.773, 11.876], [5.503, 9.495, 12.136], [6.728, 1.001, 6.269], [0.624, 3.317, 6.017], [4.174, 8.995, 13.04], [7.796, 6.817, 9.508], [9.962, 0.352, 10.555], [6.477, 1.127, 7.897], [5.814, 0.195, 9.064], [0.644, 4.267, 12.445], [6.876, 9.826, 9.965], [5.674, 4.644, 13.789], [6.797, 8.0, 7.287], [0.63, 3.468, 9.146], [1.538, 8.068, 5.699], [9.853, 0.628, 7.967], [2.889, 5.972, 6.027], [6.051, 10.086, 5.846], [1.351, 8.07, 11.919], [1.194, 1.952, 9.34], [4.785, 4.361, 5.123], [3.745, 10.198, 13.976], [1.279, 4.761, 9.948], [5.05, 2.656, 10.811], [0.323, 0.573, 9.231], [9.567, 6.902, 5.478], [9.763, 3.572, 10.096], [6.986, 9.356, 11.533], [7.954, 6.447, 11.053], [9.976, 4.324, 5.447], [4.895, 9.647, 8.167], [7.15, 6.618, 8.08], [6.222, 2.207, 5.286], [0.191, 9.135, 12.358], [1.162, 7.637, 10.345], [7.487, 4.775, 5.013], [0.604, 3.731, 7.571], [3.409, 4.463, 6.006], [5.507, 8.925, 6.849], [6.265, 3.812, 5.572], [6.753, 4.097, 12.752], [2.858, 8.68, 11.996], [0.049, 7.833, 7.868], [8.15, 3.768, 13.453], [2.859, 7.511, 6.467], [9.51, 5.995, 11.28], [9.984, 9.557, 5.868], [8.144, 10.216, 12.314], [9.77, 0.587, 6.36], [7.994, 4.562, 21.568], [1.001, 9.813, 21.575], [6.244, 11.227, 22.054], [2.744, 2.167, 23.583], [2.826, 11.013, 19.946], [2.915, 1.548, 18.313], [1.0, 4.537, 19.509], [4.496, 3.314, 23.156], [8.112, 8.208, 17.842], [0.936, 5.788, 17.983], [2.75, 9.858, 23.534], [9.502, 1.681, 17.936], [4.361, 5.592, 17.754], [0.998, 7.091, 21.766], [6.247, 7.418, 23.578], [0.758, 8.358, 17.803], [6.246, 5.977, 22.052], [0.997, 4.564, 21.571], [6.212, 6.884, 16.115], [4.499, 4.56, 21.57], [2.746, 11.226, 22.057], [6.334, 8.43, 19.669], [7.996, 9.811, 21.572], [6.324, 6.967, 18.048], [-0.752, 7.418, 23.58], [4.495, 1.84, 21.768], [6.247, 2.168, 23.578], [7.828, 10.916, 17.862], [-0.756, 7.05, 18.374], [9.724, 5.709, 19.969], [7.995, 3.315, 23.154], [2.748, 4.609, 23.528], [4.579, 8.122, 17.962], [0.998, 8.562, 23.158], [0.997, 1.841, 21.767], [-0.754, 2.169, 23.581], [2.748, 7.416, 23.579], [6.191, 3.195, 19.786], [-0.751, 8.435, 19.842], [2.796, 5.709, 19.902], [-0.754, 11.228, 22.056], [2.747, 5.977, 22.052], [8.0, 9.564, 19.434], [4.547, 2.847, 17.826], [4.457, 4.397, 19.339], [2.727, 7.06, 17.957], [6.21, 5.665, 19.761], [2.771, 7.222, 16.063], [7.81, 2.923, 17.885], [4.497, 8.563, 23.154], [0.996, 3.314, 23.156], [-0.754, 9.859, 23.532], [4.549, 9.444, 19.462], [2.665, 8.543, 19.51], [-0.542, 3.271, 19.139], [7.996, 1.838, 21.766], [0.933, 9.643, 19.392], [4.495, 9.812, 21.569], [6.211, 1.765, 18.414], [6.246, 10.952, 19.946], [4.497, 7.089, 21.764], [1.126, 11.213, 17.914], [6.244, 9.86, 23.528], [4.608, 7.594, 13.64], [6.246, 4.611, 23.53], [4.553, 10.846, 17.93], [-0.756, 4.61, 23.527], [-0.754, 5.978, 22.053], [7.997, 8.563, 23.157], [7.997, 7.09, 21.766], [-0.786, 10.98, 19.78], [7.989, 4.337, 19.384], [2.535, 3.232, 19.279], [6.001, 9.585, 15.68], [-0.522, 1.972, 16.098], [2.764, 4.922, 14.021], [8.142, 5.689, 17.947], [9.904, 2.982, 14.251], [1.29, 9.508, 15.309], [0.162, 5.031, 14.781], [2.334, 0.917, 11.731], [4.422, 6.077, 15.152], [3.91, 5.765, 11.396], [4.114, 2.469, 14.254], [8.316, 6.478, 14.616], [10.284, 1.121, 13.1]]}, "run_times": ["melt and quench of 2 cells with the learned potential PET-MAD, 64 runs (158 atoms): 3,027 to 5,849 s each on 4 vCPUs (AMD EPYC).", "r²SCAN relaxation, 123 runs (158 atoms): 144 to 1,060 s each on 16 vCPUs (AMD EPYC, Intel Xeon).", "HSE06 single point, 4 runs (158 atoms): 428 to 952 s each on 16 vCPUs (AMD EPYC, Intel Xeon)."]}